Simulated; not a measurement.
{"formula": "YMn6Sn6", "space_group": "P6/mmm", "property": "plasma frequency and Fermi velocity", "method": {"name": "r²SCAN", "program": "The DFT code and BoltzTraP2 26.3.1", "known_error": "In our tests on 28 metals, its plasma frequencies missed the measured ones by 13% in the median and were mostly too high, most of all in the magnets Fe and FeSn, at 1.7 and 2.6 times the measured."}, "notes": ["BoltzTraP2 interpolated the bands from 1122 irreducible k-points. The sums over the Fermi surface are at 300 K, without spin–orbit coupling. The plasma frequency is Drude's, unscreened. All electrons are taken to have one mean free path λ, which isn't calculated. Correlations that make electrons heavier are left out.", "These are the figures of the magnetic order that is given, and can change much with that order.", "The remaining notes are on the crystal's structure and ground state.", "r²SCAN can give a metal moments that are too large, or that the real one lacks, and can choose the wrong order.", "r²SCAN's large moments on Mn made several metals' volumes over 5% too large in our tests."], "caution": "The crystal's structure or ground state is in some doubt; see the notes after the results.", "structure": {"cell": {"a": 5.682, "c": 9.142}, "sites": [["Y", "1a", 0, 0, 0], ["Mn", "6i", 0.5, 0, 0.247], ["Sn", "2c", "1/3", "2/3", 0], ["Sn", "2d", "1/3", "2/3", 0.5], ["Sn", "2e", 0, 0, 0.3358]], "relaxed_in": "r²SCAN", "starting_structure": "a calculated one from the Materials Project"}, "values": {"plasma_frequency_eV": 3.73, "rms_fermi_velocity_1e5_m_per_s": 4.09, "resistivity_times_mean_free_path_1e-16_ohm_m2": 17.3, "lowest_plasma_frequency_eV": 3.3, "highest_plasma_frequency_eV": 3.93, "resistivity_times_mean_free_path_along_best_axis_1e-16_ohm_m2": 15.0, "resistivity_times_mean_free_path_along_worst_axis_1e-16_ohm_m2": 25.2, "spin_polarisation_of_current_percent": 43}, "ground_state": {"method": "r²SCAN", "program": "dft", "energy_above_hull_meV_per_atom": 4, "magnetic_order": "ferromagnetic", "kind_of_order_is_decided_in_this_method": false}, "notes_on_the_results": {"notes": ["The plasma frequency is 3.93 eV in the ab plane and 3.30 along c, with a root mean square of 3.73.", "The resistivity times λ is 15.0 × 10⁻¹⁶ Ω m² in the ab plane and 25.2 along c, with a harmonic mean of 17.3.", "The mean plasma frequency is 3.16 eV for the majority spin and 1.99 eV for the minority spin, which add in squares. In these sums the two spins have 0.21 and 0.42 states per eV and atom, with root-mean-square velocities of 6.00 and 2.67 × 10⁵ m/s. With one relaxation time, the current's spin polarisation is 43%, in favour of the majority spin.", "The remaining notes are on the crystal's structure and ground state.", "The magnetic order is undecided, since the lowest states are too close to rank with confidence."]}, "run_times": {"this_property": ["r²SCAN single point with band energies, 11 runs (13 atoms, 600 k-points, spin-polarised): from 17 s (bands at 30 k-points) to 60 s (bands at 320 k-points) on 16 vCPUs (AMD EPYC), summing to 7.5 min.", "BoltzTraP2, band interpolation and Boltzmann transport, 5 runs (13 atoms): from 9 s (16 bands, 180 irreducible k-points) to 22 s (16 bands, 1,122 irreducible k-points) on 4 vCPUs (AMD EPYC), summing to 70 s.", "Together these used 2.1 vCPU-hours."]}}